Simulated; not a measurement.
{"formula": "GdCd4O(BO3)3", "space_group": "Cm", "property": "relaxed structure and ground state", "method": {"name": "r²SCAN+rVV10", "program": "dft", "in_general": "The crystal is relaxed with density functional theory in a plane-wave PAW code, using r²SCAN+rVV10, with spin. That is r²SCAN, a meta-GGA functional, with the nonlocal rVV10 term for dispersion forces. DFT starts from a learned potential's guess (PET-MAD or PET-OMat) where that lies near the starting structure, and from the starting structure too where the guess goes far. A few collinear magnetic orders are tried wherever a moment survives, and the relaxation keeps the starting symmetry unless such an order lowers it. All this is at 0 K, for perfectly ordered crystals, without zero-point energy, spin–orbit coupling or a Hubbard U."}, "structure": {"cell": {"a": 7.906, "b": 15.638, "c": 3.515, "beta": 99.96}, "sites": [["Gd", "2a", 0.0016, 0, -0.0096], ["Cd", "4b", 0.1433, 0.3875, 0.3371], ["Cd", "4b", 0.2676, 0.1846, 0.6354], ["B", "2a", 0.3751, 0, 0.7083], ["B", "4b", 0.4589, 0.304, 0.091], ["O", "2a", 0.2012, 0, 0.5787], ["O", "2a", 0.8219, 0, 0.4186], ["O", "4b", 0.0982, 0.1431, 0.0686], ["O", "4b", 0.2983, 0.3257, 0.8977], ["O", "4b", 0.4615, 0.0768, 0.7722], ["O", "4b", 0.4819, 0.2329, 0.3217]], "relaxed_in": "r²SCAN+rVV10", "starting_structure": "a measured one from the Crystallography Open Database", "before_relaxation": {"space_group": "Cm", "cell": {"a": 7.992, "b": 15.777, "c": 3.494, "beta": 100.22}, "sites": [["Gd", "2a", 0, 0, 0], ["Cd", "4b", 0.1487, 0.3878, 0.3389], ["Cd", "4b", 0.2664, 0.1782, 0.6449], ["B", "2a", 0.3818, 0, 0.7086], ["B", "4b", 0.4558, 0.3014, 0.0906], ["O", "2a", 0.2108, 0, 0.5966], ["O", "2a", 0.8248, 0, 0.4146], ["O", "4b", 0.094, 0.1472, 0.0786], ["O", "4b", 0.2939, 0.3209, 0.8846], ["O", "4b", 0.4627, 0.0771, 0.7616], ["O", "4b", 0.4752, 0.2303, 0.2996]]}}, "values": {"volume_Å3_per_atom": 11.89, "density_g_per_cm3": 6.2, "formation_energy_eV_per_atom": -2.267, "cohesive_energy_eV_per_atom": 5.43, "band_gap_eV": 2.62, "least_direct_gap_eV": 2.72, "magnetic_order": "antiferromagnetic", "net_spin_moment_μB_per_formula_unit": 0.0, "largest_atomic_spin_moment_μB": 6.84}, "measured": ["Measured at an unlisted temperature: a = 7.992 Å, b = 15.777 Å, c = 3.494 Å and β = 100.22° (Zou et al., Journal of Materials Chemistry, 2012; COD 7208618). The relaxed volume is 1.3% smaller. In the measured cell, the relaxed fractional coordinates put every atom within 0.11 Å of its measured place."], "notes_on_the_results": {"notes": ["Relaxed GdCd₄O(BO₃)₃: space group Cm, 18 atoms in the primitive cell, 11.89 Å³ per atom, 6.20 g/cm³", "Neighbours: Gd has 6 O at 2.24 to 2.37 Å [GdO₆ octahedron, angles 75 to 104°; 2 more O at 3.15 Å]. Cd1 has 6 O at 2.24 to 2.34 Å [CdO₆ octahedron, angles 79 to 102°]. Cd2 has 7 O at 2.27 to 2.80 Å [1 more O at 2.94 Å]. B1 and B2 have 3 O at 1.37 to 1.39 Å. O1 has 1 B at 1.37 Å and 2 Gd at 2.32 and 2.37 Å. O2 has 2 Gd at 2.24 and 2.25 Å and 2 Cd at 2.24 Å. O3 has 1 B at 1.39 Å, 2 Cd at 2.29 Å and 1 Gd at 2.37 Å. O4 and O5 have 1 B at 1.37 to 1.38 Å and 3 Cd at 2.27 to 2.39 Å. O6 has 1 B at 1.37 Å and 4 Cd (2 at 2.27 to 2.30 and 2 at 2.67 to 2.80 Å). The shortest Cd–B distance is 2.74 Å, Cd–Cd 3.43 Å, Gd–Gd 3.51 Å and Gd–Cd 3.71 Å.", "Formation energy: −2.267 eV per atom, from ferromagnetic hcp Gd (space group P6_3/mmc), hcp Cd (space group P6_3/mmc), α-rhombohedral B (space group R-3m) and O₂ molecules.", "Magnetism: antiferromagnetic, with no net moment. Spins are opposed in all of the Gd–Gd pairs at 3.51 Å. The spins form alternating (001) layers, 3.5 Å apart. The moments within atomic spheres, whose radii are about 0.4 of each atom's shortest bond and so grow with it, are Gd ±6.84 μB.", "This is the lowest state found from seven collinear starts. On the structure relaxed from parallel spins, rougher runs with fewer k-points give the states these energies in meV per Gd, by the share of Gd–Gd pairs that are opposed: this order (all at 3.51 Å, none at 7.91 Å and none at 8.76 Å), −2.3; all at 3.51 Å, none at 7.91 Å and all at 8.76 Å, −2.3; all at 3.51 Å, all at 7.91 Å and half at 8.76 Å, −2.3; half at 3.51 Å, all at 7.91 Å and half at 8.76 Å, −1.1; parallel, 0. With the full k-points, and relaxed only where that promised a gain, this state lies 2.3 meV per Gd below parallel spins. This order promised next to none, so its structure is the one to which the parallel start relaxed. The list leaves out further states, from 0.0 up.", "Band gap (r²SCAN+rVV10): 2.62 eV, indirect. The least direct gap is 2.72 eV. That is in the zone of the magnetic cell, which is twice as large as the crystal's primitive cell and folds its bands."]}, "run_times": {"this_calculation": ["r²SCAN+rVV10 single point, 11 runs (spin-polarised): from 9 s (18 atoms, 48 k-points, light settings) to 45 s (36 atoms, 96 k-points) on 16 vCPUs, summing to 3.2 min.", "r²SCAN+rVV10 single point (18 atoms, 32 k-points, spin-polarised, light settings): 25 s on 4 vCPUs (AMD EPYC).", "r²SCAN+rVV10 relaxation (18 atoms, 48 k-points, spin-polarised, 6 steps): 24 s on 16 vCPUs (AMD EPYC).", "r²SCAN+rVV10 single point with band energies, 3 runs (36 atoms, 96 k-points, spin-polarised): from 41 s (bands at 15 k-points) to 4.4 min (bands at 80 k-points) on 16 vCPUs, summing to 7.0 min.", "Together these used 2.9 vCPU-hours."]}}